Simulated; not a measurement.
{"formula": "YbBO3", "space_group": "R-3c", "property": "electronic permittivity and Born charges", "method": {"name": "HSE06 perturbation theory, with the ions held, on the structure from r²SCAN, in its magnetic order and averaged over that order's domains", "program": "dft", "known_error": "In our tests of HSE06 on 15 magnetic insulators, beside four in which it gave no value or didn't finish, the electronic permittivity was typically 6% from the measured one, and no crystal's mean error was much over 10%, except in two compounds of Eu, whose values were 20 and 51% too high."}, "notes": ["The indices and the reflectance, at normal incidence, hold well below the gap and above the vibrations, and the polarisability is by Clausius and Mossotti's relation. A single permittivity is a mean over directions, and the single index and the reflectance follow from the mean electronic permittivity. The principal indices are listed lowest first, and the birefringence is their spread.", "Tensors have x along a and y in the plane of a and b, and a Born tensor is that of the atom at its site's listed position, with a row for each direction of the field.", "The structure's stability wasn't tested in HSE06.", "The values leave out spin–orbit coupling.", "The remaining notes are on the crystal's structure and ground state.", "The measured crystal that matches it was made under high pressure, and may be only metastable at normal pressure.", "A real form can lie above another if it is made at high pressure or temperature. DFT can also misrank two forms, as r²SCAN puts rutile above anatase, and hcp Co above bcc.", "r²SCAN binds trivalent Yb too weakly, by about 0.6 eV for each Yb atom beyond its usual error, and divalent YbCl₂ by 0.4, in our tests against measurement. It also puts Yb's filled 4f levels too high, which narrows the gap of a compound of divalent Yb or closes it.", "Beside the open 4f shell of trivalent Ce, Eu or Yb, the gap in r²SCAN usually opens at the 4f levels, and was 4 to 8 times too narrow in our tests on five oxides.", "r²SCAN can choose the wrong magnetic order, or give one to a crystal that really has none."], "caution": "Some of these results are doubtful; see the notes after them.", "structure": {"cell": {"a": 4.924, "c": 16.302}, "sites": [["Yb", "6b", 0, 0, 0], ["B", "6a", 0, 0, 0.25], ["O", "18e", 0.2798, 0, 0.25]], "relaxed_in": "r²SCAN", "starting_structure": "a measured one from the Crystallography Open Database"}, "values": {"electronic_permittivity": 3.14, "refractive_index": 1.77, "principal_refractive_indices": [1.72, 1.799, 1.799], "birefringence": 0.078, "reflectance_below_the_gap": 0.078, "electronic_polarisability_Å3_per_formula_unit": 5.67, "electronic_permittivity_tensor": [[3.23, 0, 0], [0, 3.23, 0], [0, 0, 2.96]], "born_charges_e": [{"site": "Yb", "mean": 3.84, "tensor": [[3.79, 0.09, 0], [-0.09, 3.79, 0], [0, 0, 3.93]]}, {"site": "B", "mean": 2.21, "tensor": [[2.95, 0, 0], [0, 2.95, 0], [0, 0, 0.74]]}, {"site": "O", "mean": -2.02, "tensor": [[-2.69, 0, 0], [0, -1.81, -0.54], [0, -0.52, -1.56]]}]}, "measured": ["Measured on YbBO3 (phase not stated): refractive index 1.812 (at 589 nm, middle principal value).", "Measured on YbBO3 (phase not stated): refractive index 1.822 (at 589 nm, greatest principal value)."], "ground_state": {"method": "r²SCAN", "program": "dft", "energy_above_hull_meV_per_atom": 35, "magnetic_order": "ferromagnetic", "kind_of_order_is_decided_in_this_method": false}, "notes_on_the_results": {"notes": ["Where the gap without exact exchange is narrow or closed, as it is here, HSE06's electronic permittivity can be far off.", "The remaining notes are on the crystal's structure and ground state.", "The crystal lies 35 meV per atom above another structure of this formula, one built by analogy with a form of ErBO₃, in space group C2/c.", "The magnetic order is undecided, since the lowest states are too close to rank with confidence.", "A distortion to a lower symmetry strains the crystal by up to 0.8% and shifts atoms by up to 0.02 Å, which is averaged out in the structure that is given."]}, "run_times": {"this_property": ["HSE06 single point (10 atoms, 72 k-points, spin-polarised): 6.3 min on 16 vCPUs (Intel Xeon).", "HSE06 DFPT permittivity and Born charges with their ground state (10 atoms, 72 k-points, spin-polarised): 12 min on 16 vCPUs (Intel Xeon).", "Together these used 5.0 vCPU-hours."]}}